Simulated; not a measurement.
{"formula": "FeTiO3", "space_group": "R-3", "property": "the elastic constants, and the bulk, shear and Young's moduli", "method": {"name": "small strains, starting from the crystal as relaxed in vdW-DF2", "program": "VASP 6.6.1", "run_in": "vdW-DF2", "as_run": ["VASP strained the relaxed crystal, in vdW-DF2."], "in_general": "The cell is strained slightly along each independent direction, its atoms are relaxed, and the elastic constants are read from the stresses, in the ground state's own method and magnetic order. The moduli are Hill's means for a dense polycrystal at 0 K. They say how a perfect crystal gives at first, and nothing of when it yields or breaks. Our DFT code, VASP or ABINIT gives the forces and stresses, and our own scripts fit the constants to them. Outside our DFT code they also relax the atoms, and they correct VASP's stress for its cutoff.", "caveats": ["The ground state's runs didn't search the filling of the open d or f shell, so a state of lower energy, perhaps with a gap, may have been missed."]}, "notes": ["VASP strained the relaxed crystal, in vdW-DF2."], "structure": {"cell": {"a": 5.166, "c": 14.453}, "sites": [["Fe", "6c", 0, 0, 0.1471], ["Ti", "6c", 0, 0, 0.3539], ["O", "18f", 0.0141, 0.3664, 0.9214]], "relaxed_in": "vdW-DF2", "starting_structure": "a measured one from the Crystallography Open Database"}, "values": {"bulk_modulus_in_GPa": 155, "shear_modulus_in_GPa": 58, "Young's_modulus_in_GPa": 156}, "notes_on_the_results": {"notes": ["Elastic constants in GPa (atoms relaxed under strains of about 2%, x along a and y in the plane of a and b, averaged over magnetic domains): C₁₁ = 271, C₁₂ = 134, C₁₃ = 96.5, C₃₃ = 217, C₄₄ = 44.6, C₁₄ = 5.8, C₁₅ = 0.1.", "A polycrystal, by Hill's mean: bulk modulus 155 GPa, shear modulus 58.5 GPa, Young's modulus 156 GPa, Poisson's ratio 0.33."]}, "run_times": {"this_calculation": ["The learned potential PET-OMat, finite-difference Hessian to precondition DFT's relaxation, 13 runs (20 atoms): 10 to 13 s each on 4 vCPUs (AMD EPYC), summing to 2.6 min.", "VASP, vdW-DF2 relaxation in a fixed cell for the elastic constants, 13 runs (20 atoms, 630 k-points, spin-polarised): from 2.6 h (3 steps) to 6.4 h (7 steps) on 32 vCPUs, summing to 57 h.", "Together these used 1830 vCPU-hours."]}}